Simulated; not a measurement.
{"series": "TiF4* + Al* → TiF3* + AlF* on γ-TiAl(110)", "what_changes": "the layer that covers the face", "about": "These values are gathered from the members' own records, and the series may have further members that aren't given here. A pair of members is compared in the methods that have both. The methods disagree on it if two put it in opposite orders, each by more than any stated margin, and it's otherwise too close to tell if one is within that margin. Signs are counted likewise. A percentage is null where the mean size is within the margin. Agreement between methods doesn't show that they're right.", "quantities": [{"quantity": "the top above the reactants, in eV", "methods_and_checks": ["Plane-wave PAW DFT. rev-vdW-DF2 made the structures and vibrations, from starts that learned potentials proposed, and r²SCAN+rVV10, optB88-vdW and RPBE are single points on those structures. optB88-vdW is close kin to rev-vdW-DF2, so their agreement shows little. RPBE has no dispersion, so it binds large fragments too weakly, to the slab and to each other. A star marks what is adsorbed. Energies are electronic, with no zero-point energy unless they say so. PET-MAD ran with D3 dispersion. A covered cell keeps its whole layer, and no barrier to getting through that is counted. Against 15 barriers of small molecules on Ru, Rh, Ir and NiAl, derived from measurements (three are those of functionals that match molecular beams, one of them RPBE), the mean absolute error was 0.41 eV (46% of the mean size) in rev-vdW-DF2, 0.50 (55%) in r²SCAN+rVV10, 0.35 (39%) in optB88-vdW and 0.16 (18%) in RPBE. On average rev-vdW-DF2 put the 7 from the gas 0.56 eV (77%) too low, the 5 splittings on the surface 0.29 eV (31%) too low and the 3 recombinations 0.28 eV (22%) too high. In rev-vdW-DF2, 29 differences between them of over 0.2 eV (0.87 on average) were 58% off, and 86% had the right sign. So rev-vdW-DF2 missed our pass mark (0.2 eV and 25%, with differences under 50% off and 85% right in sign). RPBE met it. Trends between faces are barely tested. No measured case had a halogen, a precursor or a large ligand, or was on Mo or a silicide. That check is of clean faces. Among spectators only two values were checked, water's binding among O on Ru and CO's barrier to burning among O on Rh (with 0.44 of a layer, against the measured 0.5), and the mean absolute error was 0.18 eV (20% of the mean size) in rev-vdW-DF2, 0.33 (37%) in r²SCAN+rVV10, 0.18 (21%) in optB88-vdW and 0.27 (30%) in RPBE. These are too few for a pass."], "members": [{"member": "none", "rev-vdW-DF2": 0.4, "r²SCAN+rVV10": 0.48, "optB88-vdW": 0.42, "RPBE": 0.49}, {"member": "Al*, 24 in the cell, or 17.5 a nm²", "note": "Its own record lists doubts.", "rev-vdW-DF2": 0.86, "r²SCAN+rVV10": 1.03, "optB88-vdW": 0.89, "RPBE": 0.71}], "agreement": {"margin": 0.05, "all methods but RPBE": {"on_each_member's_sign": {"agree": 2, "disagree": 0}, "on_each_pair's_order": {"agree": 1, "disagree": 0}}, "all methods": {"on_each_member's_sign": {"agree": 2, "disagree": 0}, "on_each_pair's_order": {"agree": 1, "disagree": 0}}, "r²SCAN+rVV10 against rev-vdW-DF2": {"on_each_member's_sign": {"agree": 2, "disagree": 0}, "on_each_pair's_order": {"agree": 1, "disagree": 0}, "mean_difference": 0.125, "mean_absolute_difference_as_percent_of_the_mean_size": 19.8, "mean_absolute_difference_in_changes_between_members_as_percent_of_their_mean_size": 19.6}, "optB88-vdW against rev-vdW-DF2": {"on_each_member's_sign": {"agree": 2, "disagree": 0}, "on_each_pair's_order": {"agree": 1, "disagree": 0}, "mean_difference": 0.025, "mean_absolute_difference_as_percent_of_the_mean_size": 4.0, "mean_absolute_difference_in_changes_between_members_as_percent_of_their_mean_size": 2.2}, "RPBE against rev-vdW-DF2": {"on_each_member's_sign": {"agree": 2, "disagree": 0}, "on_each_pair's_order": {"agree": 1, "disagree": 0}, "mean_difference": -0.03, "mean_absolute_difference_as_percent_of_the_mean_size": 19.0, "mean_absolute_difference_in_changes_between_members_as_percent_of_their_mean_size": 52.2}}}]}